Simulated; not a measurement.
{"formula": "Ag2CdSiS4", "space_group": "Pmn2_1", "property": "second-order optical susceptibility", "method": {"name": "r²SCAN perturbation theory to third order, for the electrons at low frequency with the ions held", "program": "The DFT code, with our own scripts for the figures over directions", "known_error": "In our tests on 17 crystals with gaps over 1.5 eV in r²SCAN, a main entry was typically 15% from the one measured with infrared light and at worst 3 times it, in NaNO₂, and small entries were far rougher."}, "notes": ["The response has local fields but no excitons, and keeps r²SCAN's own gap, which is about 1.5 eV on its k-mesh, though a mesh can miss the band edges.", "d is half of χ⁽²⁾, in Voigt's notation with x, y and z along a, b and c. Symmetry, and Kleinman's at low frequency, gives the entries that aren't listed, and all change sign in the inverted crystal.", "A powder's d is Kurtz and Perry's root mean square over orientations, which ignores phase matching. The largest d is a size, without its sign.", "The remaining notes are on the crystal's structure and ground state.", "r²SCAN puts Cu's and Ag's filled d levels too high, so such a compound's gap is typically 0.6 to 1.1 eV too narrow, and can close."], "structure": {"cell": {"a": 7.648, "b": 7.045, "c": 6.606}, "sites": [["Ag", "4b", 0.2397, 0.173, 0], ["Cd", "2a", 0, 0.3633, 0.4814], ["Si", "2a", 0, 0.6766, 0.9834], ["S", "2a", 0, 0.3945, 0.8679], ["S", "2a", 0, 0.6815, 0.3057], ["S", "4b", 0.2263, 0.8279, 0.88]], "relaxed_in": "r²SCAN", "starting_structure": "a calculated one from the Materials Cloud three-dimensional crystals database, as copied in the data set Massive Atomic Diversity"}, "values": {"powder_d_pm_per_V": 6.85, "largest_d_with_pump_and_harmonic_polarised_alike_pm_per_V": 16.1, "light_polarised_for_that_d": "along c", "d_pm_per_V": {"d33": 16.1, "d32": -4.78, "d31": -3.21}, "refractive_indices_for_light_polarised": {"along a": 2.361, "along b": 2.401, "along c": 2.446}, "miller_ratio_pm_per_V": 0.063}, "ground_state": {"method": "r²SCAN", "program": "dft", "energy_above_hull_meV_per_atom": 0, "magnetic_order": "none"}, "notes_on_the_results": {"notes": ["Miller's ratio is the powder's d over the cube of the mean linear susceptibility. The run bounds its own numerical error at 0.31 pm/V in an entry of d."]}, "run_times": {"this_property": ["r²SCAN DFPT Raman tensors and χ⁽²⁾ with their ground state (16 atoms, 48 k-points, 8×8×8 k-mesh for the field's response in a reduced basis): 22 min on 16 vCPUs (AMD EPYC)."]}}